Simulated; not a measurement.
{"formula": "Y2Ru12Si7", "space_group": "P-6", "property": "plasma frequency and Fermi velocity", "method": {"name": "r²SCAN", "program": "The DFT code and BoltzTraP2 26.3.1", "known_error": "In our tests on 28 metals, its plasma frequencies missed the measured ones by 13% in the median and were mostly too high, most of all in the magnets Fe and FeSn, at 1.7 and 2.6 times the measured."}, "notes": ["BoltzTraP2 interpolated the bands from 578 irreducible k-points. The sums over the Fermi surface are at 300 K, without spin–orbit coupling. The plasma frequency is Drude's, unscreened. All electrons are taken to have one mean free path λ, which isn't calculated. Correlations that make electrons heavier are left out."], "structure": {"cell": {"a": 9.531, "c": 3.929}, "sites": [["Y", "1a", 0, 0, 0], ["Y", "1d", "1/3", "2/3", 0.5], ["Ru", "3j", 0.0966, 0.3901, 0], ["Ru", "3j", 0.3907, 0.2091, 0], ["Ru", "3k", 0.0498, 0.7644, 0.5], ["Ru", "3k", 0.5566, 0.1257, 0.5], ["Si", "1e", "2/3", "1/3", 0], ["Si", "3j", 0.0721, 0.6245, 0], ["Si", "3k", 0.2699, 0.0423, 0.5]], "relaxed_in": "r²SCAN", "starting_structure": "a calculated one from the Alexandria database"}, "values": {"plasma_frequency_eV": 2.0, "rms_fermi_velocity_1e5_m_per_s": 1.56, "resistivity_times_mean_free_path_1e-16_ohm_m2": 21.1, "lowest_plasma_frequency_eV": 1.24, "highest_plasma_frequency_eV": 3.0, "resistivity_times_mean_free_path_along_best_axis_1e-16_ohm_m2": 10.4, "resistivity_times_mean_free_path_along_worst_axis_1e-16_ohm_m2": 44.0}, "ground_state": {"method": "r²SCAN", "program": "dft", "energy_above_hull_meV_per_atom": 40, "magnetic_order": "none"}, "notes_on_the_results": {"notes": ["The plasma frequency is 1.24 eV in the ab plane and 3.00 along c, with a root mean square of 2.00. On their own k-mesh, these sums have 0.93 states per eV and atom at the Fermi level.", "The resistivity times λ is 44.0 × 10⁻¹⁶ Ω m² in the ab plane and 10.4 along c, with a harmonic mean of 21.1."]}, "run_times": {"this_property": ["r²SCAN single point with band energies, 7 runs (21 atoms, 160 k-points): from 23 s (bands at 35 k-points) to 2.6 min (bands at 578 k-points) on 16 vCPUs (Intel Xeon), summing to 11 min.", "BoltzTraP2, band interpolation and Boltzmann transport, 4 runs (21 atoms): from 4 s (12 bands, 81 irreducible k-points) to 5 s (13 bands, 578 irreducible k-points) on 4 vCPUs (AMD EPYC), summing to 18 s.", "Together these used 2.9 vCPU-hours."]}}